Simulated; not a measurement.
{"series": "A molecule parts over two of the surface's atoms (the proton's relay: H₂O; the surface: hydroxylated β-Ga₂O₃(010), with 5.8 terminal OH and 5.8 bridging OH per nm²; the atoms to which its halves are drawn: Ga and OH)", "what_changes": "the etchant", "about": "These values are gathered from the members' own records, and the series may have further members that aren't given here. A pair of members is compared in the methods that have both. The methods disagree on it if two put it in opposite orders, each by more than any stated margin, and it's otherwise too close to tell if one is within that margin. Signs are counted likewise. A percentage is null where the mean size is within the margin. Agreement between methods doesn't show that they're right.", "quantities": [{"quantity": "the adsorption energy, in eV", "methods_and_checks": ["Plane-wave PAW DFT on slabs in VASP 6.6.1, with no zero-point terms. A learned potential proposed the structures, r²SCAN+rVV10 converged them, and any other method is a single point on those. This sort of step hasn't been checked against measurements. Where 17 saddles from the same search were set against experiments, mostly for small molecules on silicon and metals, r²SCAN+rVV10's energy from the gas was off by 0.38 eV on average (70% of their mean size), and too low in 16. These checks, and any counts of repeated searches, are from calculations in our DFT code, another code. The quickest 26 of 28 steps that were searched afresh in both codes had the same sort of outcome, though in one a search found only a part of the path. Their r²SCAN+rVV10 barriers and other energies differed by a mean 0.018 eV (under 2%), and by at most 0.05 eV but for two reaction energies (0.13 and 0.28 eV), whose searches probably found different products. The other 2 weren't compared. RPBE has no dispersion term, so can put a state that dispersion binds, as it does a large adsorbed molecule, far too high. The methods' agreement is therefore also counted without it."], "members": [{"member": "HCl", "r²SCAN+rVV10": -1.36, "HSE06-D3(BJ)": -1.15, "rev-vdW-DF2": -1.12, "RPBE": -0.07}, {"member": "HF", "note": "Its own record lists a doubt. Its path starts with one bond already parted, for which no saddle was located.", "r²SCAN+rVV10": -1.49, "HSE06-D3(BJ)": -1.23, "rev-vdW-DF2": -1.25, "RPBE": -0.48}], "agreement": {"margin": 0.03, "all methods but RPBE": {"on_each_member's_sign": {"agree": 2, "disagree": 0}, "on_each_pair's_order": {"agree": 1, "disagree": 0}}, "all methods": {"on_each_member's_sign": {"agree": 2, "disagree": 0}, "on_each_pair's_order": {"agree": 1, "disagree": 0}}, "HSE06-D3(BJ) against r²SCAN+rVV10": {"on_each_member's_sign": {"agree": 2, "disagree": 0}, "on_each_pair's_order": {"agree": 1, "disagree": 0}, "mean_difference": 0.235, "mean_absolute_difference_as_percent_of_the_mean_size": 16.5, "mean_absolute_difference_in_changes_between_members_as_percent_of_their_mean_size": 38.5}, "rev-vdW-DF2 against r²SCAN+rVV10": {"on_each_member's_sign": {"agree": 2, "disagree": 0}, "on_each_pair's_order": {"agree": 1, "disagree": 0}, "mean_difference": 0.24, "mean_absolute_difference_as_percent_of_the_mean_size": 16.8, "mean_absolute_difference_in_changes_between_members_as_percent_of_their_mean_size": 0.0}, "RPBE against r²SCAN+rVV10": {"on_each_member's_sign": {"agree": 2, "disagree": 0}, "on_each_pair's_order": {"agree": 1, "disagree": 0}, "mean_difference": 1.15, "mean_absolute_difference_as_percent_of_the_mean_size": 80.7, "mean_absolute_difference_in_changes_between_members_as_percent_of_their_mean_size": 215.4}}}, {"quantity": "the reaction energy, in eV", "methods_and_checks": ["Plane-wave PAW DFT on slabs in VASP 6.6.1, with no zero-point terms. A learned potential proposed the structures, r²SCAN+rVV10 converged them, and any other method is a single point on those. This sort of step hasn't been checked against measurements. Where 17 saddles from the same search were set against experiments, mostly for small molecules on silicon and metals, r²SCAN+rVV10's energy from the gas was off by 0.38 eV on average (70% of their mean size), and too low in 16. These checks, and any counts of repeated searches, are from calculations in our DFT code, another code. The quickest 26 of 28 steps that were searched afresh in both codes had the same sort of outcome, though in one a search found only a part of the path. Their r²SCAN+rVV10 barriers and other energies differed by a mean 0.018 eV (under 2%), and by at most 0.05 eV but for two reaction energies (0.13 and 0.28 eV), whose searches probably found different products. The other 2 weren't compared. RPBE has no dispersion term, so can put a state that dispersion binds, as it does a large adsorbed molecule, far too high. The methods' agreement is therefore also counted without it."], "members": [{"member": "HCl", "note": "It's to the lowest product found. The path's own is +0.01 eV in r²SCAN+rVV10.", "r²SCAN+rVV10": -0.61, "HSE06-D3(BJ)": -0.7, "rev-vdW-DF2": -0.56, "RPBE": -0.54}, {"member": "HF", "note": "Its own record lists a doubt. It's to the lowest product found. The path's own is +0.14 eV in r²SCAN+rVV10.", "r²SCAN+rVV10": -0.42, "HSE06-D3(BJ)": -0.38, "rev-vdW-DF2": -0.38, "RPBE": -0.5}], "agreement": {"margin": 0.03, "all methods but RPBE": {"on_each_member's_sign": {"agree": 2, "disagree": 0}, "on_each_pair's_order": {"agree": 1, "disagree": 0}}, "all methods": {"on_each_member's_sign": {"agree": 2, "disagree": 0}, "on_each_pair's_order": {"agree": 1, "disagree": 0}}, "HSE06-D3(BJ) against r²SCAN+rVV10": {"on_each_member's_sign": {"agree": 2, "disagree": 0}, "on_each_pair's_order": {"agree": 1, "disagree": 0}, "mean_difference": -0.025, "mean_absolute_difference_as_percent_of_the_mean_size": 12.6, "mean_absolute_difference_in_changes_between_members_as_percent_of_their_mean_size": 68.4}, "rev-vdW-DF2 against r²SCAN+rVV10": {"on_each_member's_sign": {"agree": 2, "disagree": 0}, "on_each_pair's_order": {"agree": 1, "disagree": 0}, "mean_difference": 0.045, "mean_absolute_difference_as_percent_of_the_mean_size": 8.7, "mean_absolute_difference_in_changes_between_members_as_percent_of_their_mean_size": 5.3}, "RPBE against r²SCAN+rVV10": {"on_each_member's_sign": {"agree": 2, "disagree": 0}, "on_each_pair's_order": {"agree": 1, "disagree": 0}, "mean_difference": -0.005, "mean_absolute_difference_as_percent_of_the_mean_size": 14.6, "mean_absolute_difference_in_changes_between_members_as_percent_of_their_mean_size": 78.9}}}]}